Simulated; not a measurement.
{"reaction": "[CuI(H₂O)₄]⁺ + e⁻ ⇌ [CuI(H₂O)₃] + H₂O", "what": "Reduction of Cu(II) with 1 × iodide, at a net charge of +1, to Cu(I), with no proton", "ligand": {"name": "iodide", "as_a_neutral_molecule": "HI", "SMILES_without_its_movable_protons,_and_with_its_donors_numbered": "[I-:1]"}, "about": "An equilibrium in water at 25 °C and infinite dilution, of the sort that decides what wet etches, cleans and polishes dissolve and keep in solution. A complex here has one central atom, and is given in its lowest form found, with whatever number of bound waters that has. Ions and ligands are crossed to fill series, so many of these species would really precipitate, polymerise or react further, or form too slowly to be seen, and none of that is considered.", "series": ["Reduction of M(II) with 1 × iodide, at a net charge of +1, to M(I), with no proton", "Reduction of Cu(II) with 1 × L, at a net charge of +1, to Cu(I), with no proton", "Reduction of Cu(II) with n × iodide, at a net charge of +2 − n, to Cu(I), with no proton", "Reduction of Cu(II) with 1 × iodide, at a net charge of q, to Cu(I), with no proton"], "method": {"solvent": "There are two models of the water, both inside a continuum. The fuller one gives each solute 12 explicit outer waters, beyond any that are bound to its centre. The other has no outer waters. The continuum has no hydrogen bonds, and hydrates small or highly charged ions too weakly, so without outer waters a reaction that neutralises charge is often too favourable by many powers of ten.", "structures": "The learned potential OrbMol-v2, with a cheap continuum and corrections from DFT, searched the number of bound waters, the donors, the protons' places, the shape and the conformation. The lowest forms were then relaxed in B3LYP-D4 by PySCF, in C-PCM water with SMD's radii, with def2-SVP on H to F, def2-TZVP on heavier atoms (less the main groups' f functions), and diffuse functions on N, chalcogens and halogens. They were ranked by their free energy in ωB97M-V, the main method, less 8 kJ/mol for each bound water, which is our estimate of its gain from outer waters. The lowest was given outer waters, as were any close second and any likely form with one or two more bound waters, which may last only among outer ones. The lowest of those was then taken, by that method and the potential's vibrations, or by DFT's own where those were in doubt. It's used in every method. The model with no outer waters uses the form from which that cluster was begun, which needn't be its own lowest. Except under its clusters, a species is described below as it is with no outer waters.", "outer_waters": "The learned potential searched about 250 arrangements of the outer waters on that form, and B3LYP-D4 relaxed the whole of the likeliest cluster in which the solute keeps its protons and ligands. Its vibrations are from one-sided differences of DFT's forces, less the potential's estimate of their anharmonic error. A solute X has the chemical potential of X(H₂O)₁₂, less that of (H₂O)₁₂ at a twelfth of the liquid's concentration. One minimum so stands for the liquid's many arrangements. Bound waters may come off as it relaxes, which leaves more than 12 outer ones, and those further ones are subtracted at water's own chemical potential. The solute's conformation isn't searched again among the waters, so it may keep an inner hydrogen bond that they would really open. A free ligand, or an ion with only water's ligands, usually has the mean of two or three independent searches. Any CCSD(T) value with outer waters is ωB97M-V's, plus what CCSD(T) changes in the reaction without them, in which each proton is for this counted as H₃O⁺ less H₂O. There is none if a species has another form among the waters.", "free_energies": "All methods share the terms for nuclear motion: a rigid rotor with B3LYP-D4's unscaled harmonic vibrations, from differences of its forces, with Grimme's free-rotor entropy for modes under about 100 cm⁻¹. Small imaginary wavenumbers, which waters' nearly free turns often give, count as real. The terms include the spin's multiplicity and the symmetry number, which for a complex and its clusters is that of its donors on the nearest ideal polyhedron, halved if it's chiral and its ligand isn't. A linear complex has the whole molecule's, if that is larger. Other forms, conformers and orbital degeneracy aren't counted. Solutes are at 1 mol/L, and water is the pure liquid.", "energies": "Final energies are single points by PySCF, in the def2-TZVPD basis with density fitting, in SMD's continuum of water at 25 °C, with SMD18's radii for Br and I and at least 2 Å for each metal. Elements past Kr have def2's scalar-relativistic core potentials, and there is no other relativity, no spin–orbit coupling and no counterpoise correction. The second continuum is C-PCM, with 1.2 times the van der Waals radii (1.32 Å for H, and at least 2.4 Å for metals) and no surface tensions. The values in a vacuum are on the same structures. There most ions with two or more negative charges don't bind their last electrons, which only the basis holds in. Open shells are unrestricted. Several fillings of the centre's open shell were tried where its levels lie close.", "water": "With outer waters, a water molecule's chemical potential is the step from (H₂O)₁₂ to (H₂O)₁₃, by the means of about 16 searches of each. Without them, it's that of one molecule in the continuum, at 55.34 mol/L.", "protons": "With outer waters, the proton's chemical potential is calculated, as the step from (H₂O)₁₂ to H⁺(H₂O)₁₂. Without them it isn't calculated: its hydration free energy is −1112.5 kJ/mol, which Tissandier and colleagues derived from measurements (as given by Kelly, Cramer and Truhlar, J. Phys. Chem. B 111, 408).", "electrons": "The electron is at the standard hydrogen electrode, with H₂ gas at 1 bar calculated in the same method.", "properties": "Charges, spins and Wiberg's bond orders are of ωB97M-V's orbitals in SMD, in intrinsic atomic orbitals that are built on the free atoms' Hartree–Fock orbitals. The frontier levels are that calculation's too, where the lowest empty one is often a diffuse state, and the dipole is about the centre of mass.", "tests": "Of 464 species that were searched again with twice the starts, 13 came out over 14 kJ/mol lower with outer waters, which is 2.5 powers of ten in a constant, and 13 as much higher. The largest fall was 25 kJ/mol. Of 925 searches of outer waters on ions that had several, 1 ended over 25 kJ/mol above their middle one, or the lower of two. Such a stray is left out, but wouldn't be noticed in a complex with a ligand, which nearly always has only one. In 189 reactions with no outer waters, ωB97M-V/def2-QZVPPD was 2.9 kJ/mol from the main method on average (4.2% of their free energies' mean size). In 189 reactions with no outer waters, ωB97M-V by Psi4 was 0.9 kJ/mol from the main method on average (1.3% of their free energies' mean size).", "runs": "The runs below include those on rival forms, whose warnings needn't apply to the forms that are used."}, "results": [{"model": "with 12 outer waters", "equation": "[CuI(H₂O)₄]⁺ + e⁻ ⇌ [CuI(H₂O)₃] + H₂O", "known_error": "Against 76 potentials that were measured, or follow from measured constants, ωB97M-V's values with 12 outer waters were 0.20 V off on average (34% of their mean size), with a mean error of +0.12. The other methods' average misses were: PBE0-D3(BJ) 0.19, r²SCAN-D4 0.31, CCSD(T) 0.08 (on 12). Between like-charged cases that differ only in the ion or the ligand, the 104 changes were off by 35% of their measured mean size, and 96% of the 83 of 0.2 V or more had the right sign. Within one oxidation state, the 46 changes were off by 14% of their measured mean size, and 100% of the 35 of 0.2 V or more had the right sign. The check of ωB97M-V, whose marks were 0.3 V, 50% and 85%, was passed. For the 4 with this case's charges, the mean error was +0.19. For the 12 with this ion, the mean error was −0.09, with a standard deviation of 0.09. Too few have this ligand to give an error for those.", "scatter": "Independent searches of one solute's outer waters scatter by about 6 kJ/mol, which here is a standard deviation of about 0.08 in the value.", "standard potential against the hydrogen electrode, in V": {"ωB97M-V": 0.48, "PBE0-D3(BJ)": 0.54, "r²SCAN-D4": 0.24}, "agreement": "The 3 methods agree in sign, and span 0.30, or 63% of ωB97M-V's value. They share the structures and the model of the water, whose errors aren't in that spread."}, {"model": "with no outer waters", "equation": "[CuI(H₂O)₄]⁺ + e⁻ ⇌ [CuI(H₂O)₃] + H₂O", "known_error": "Against 76 potentials that were measured, or follow from measured constants, ωB97M-V's values with no outer waters were 0.47 V off on average (83% of their mean size), with a mean error of +0.43. The other methods' average misses were: PBE0-D3(BJ) 0.36, r²SCAN-D4 0.27, LC-ωPBE-D3(BJ) 0.44, CCSD(T) 0.29 (on 12). Between like-charged cases that differ only in the ion or the ligand, the 104 changes were off by 29% of their measured mean size, and 99% of the 83 of 0.2 V or more had the right sign. Within one oxidation state, the 46 changes were off by 18% of their measured mean size, and 100% of the 35 of 0.2 V or more had the right sign. The check of ωB97M-V, whose marks were 0.3 V, 50% and 85%, was missed. For the 4 with this case's charges, the mean error was +0.48. For the 12 with this ion, the mean error was +0.38, with a standard deviation of 0.18. Too few have this ligand to give an error for those.", "standard potential against the hydrogen electrode, in V": {"ωB97M-V": 0.91, "PBE0-D3(BJ)": 0.67, "r²SCAN-D4": 0.44, "LC-ωPBE-D3(BJ)": 0.88}, "agreement": "The 4 methods agree in sign, and span 0.47, or 52% of ωB97M-V's value. They share the structures and the model of the water, whose errors aren't in that spread.", "in_another_continuum": {"ωB97M-V in C-PCM": 1.11}}], "free_energy's_parts_kJ_per_mol, with H₂ as the reductant": {"ωB97M-V energy in a vacuum": 880.8, "ωB97M-V SMD solvation": 201.8, "the protons' cited hydration": -1112.5, "B3LYP-D4 nuclear motion, with spin and symmetry": -57.7, "total with no outer waters": -87.5, "ωB97M-V change to the model with outer waters": 41.7, "total with 12 outer waters": -45.9}, "species": [{"species": "[CuI(H₂O)₄]⁺", "spin": "doublet", "spins_tried": ["doublet"], "ωB97M-V_⟨S²⟩": 0.754, "coordination_number": 5, "shape": "square pyramidal", "opposite_each_other": ["H₂O and H₂O", "H₂O and I"], "bonds_to_the_centre": [{"donor": "I", "B3LYP-D4_lengths_Å": [2.626], "ωB97M-V_bond_orders": [0.46]}, {"donor": "H₂O", "B3LYP-D4_lengths_Å": [2.012, 2.012, 2.083, 2.253], "ωB97M-V_bond_orders": [0.19, 0.19, 0.12, 0.07]}], "ωB97M-V_charges_e": {"Cu": 1.32, "I": -0.65, "H₂O, on average": 0.08}, "ωB97M-V_spin_on_the_centre": 0.69, "most_positive_proton": {"on": "O", "ωB97M-V_charge_e": 0.444, "B3LYP-D4_bond_length_Å": 0.974}, "ωB97M-V_levels_eV": {"highest filled": -9.128, "lowest empty": -1.661}, "ωB97M-V_dipole_D": 15.86, "ωB97M-V_SMD_solvation_energy_kJ_per_mol": -346.7, "B3LYP-D4_zero_point_energy_kJ_per_mol": 260.2, "symmetry_number": 1, "searched": {"relaxations by the learned potential": 132, "constitutions ranked by DFT": 4, "forms that DFT began to relax": 6}, "other_forms": [{"form": "[CuI(H₂O)₅]⁺", "spin": "doublet", "shape": "octahedral", "donors": {"I": 1, "H₂O": 5}, "free_energy_above_it_with_no_outer_waters_kJ_per_mol": {"ωB97M-V": 2.4, "PBE0-D3(BJ)": 4.8, "r²SCAN-D4": 2.0, "LC-ωPBE-D3(BJ)": 7.3}}, {"form": "[CuI(H₂O)₃]⁺", "spin": "doublet", "shape": "square planar", "donors": {"I": 1, "H₂O": 3}, "free_energy_above_it_with_no_outer_waters_kJ_per_mol": {"ωB97M-V": 16.2, "PBE0-D3(BJ)": 13.5, "r²SCAN-D4": 17.1, "LC-ωPBE-D3(BJ)": 11.4}}], "B3LYP-D4_harmonic_wavenumbers_cm⁻¹": "30i 40 69 90 101 117 133 145 151 181 188 200 225 290 351 364 394 452 472 507 529 616 666 690 1581 1582 1584 1592 3716 3717 3740 3757 3788 3791 3814 3832", "B3LYP-D4_atoms_Å": "Cu 0.000 0.000 0.000; I 1.715 -1.977 -0.212; O 0.153 0.001 2.006; O 0.023 0.317 -1.987; O -2.079 -0.864 -0.059; O -0.779 1.922 0.194; H -2.657 -0.502 0.632; H -0.644 2.493 -0.581; H 0.409 -0.856 2.390; H -0.855 0.551 -2.338; H 0.317 -0.450 -2.508; H -2.108 -1.825 0.075; H -0.680 0.248 2.446; H -0.417 2.420 0.946", "forms_compared_with_outer_waters": {"about": "Each is from its own search, and as DFT left it. Their free energies are by ωB97M-V and the learned potential's vibrations, and are unsure by about 10 kJ/mol. ", "forms": [{"form": "[CuI(H₂O)₄]⁺", "spin": "doublet", "shape": "square pyramidal", "donors": {"I": 1, "H₂O": 4}, "free_energy_kJ_per_mol": 0}, {"form": "[CuI(H₂O)₅]⁺", "spin": "doublet", "shape": "octahedral", "donors": {"I": 1, "H₂O": 5}, "free_energy_kJ_per_mol": 9}]}, "its_clusters_with_outer_waters": [{"hydrogen_bonds_given_to_the_outer_waters": 8, "hydrogen_bonds_taken_from_them": 2, "ωB97M-V_charge_on_them_e": 0.5, "B3LYP-D4_bonds_to_the_centre_Å": {"I": [2.679], "H₂O": [1.987, 1.989, 2.091, 2.251]}, "ωB97M-V_chemical_potential_less_that_with_no_outer_waters_kJ_per_mol": -23.6}], "the_first_cluster's_B3LYP-D4_atoms_Å": "Cu 0.000 0.000 0.000; I 2.109 -1.638 -0.222; O 0.549 0.495 1.846; O -0.501 -0.202 -1.912; O -1.765 -1.236 0.651; O -0.799 1.928 -0.136; H -1.817 -1.384 1.627; H -1.573 1.922 -0.753; H 0.665 -0.260 2.483; H -1.353 0.282 -2.062; H -0.657 -1.136 -2.248; H -1.793 -2.139 0.250; H -0.112 1.113 2.252; H -1.129 2.228 0.744; O -4.052 0.145 0.240; H -3.254 -0.440 0.332; H -4.798 -0.455 0.086; O -1.887 -3.721 -0.465; H -2.634 -4.302 -0.256; H -1.070 -4.264 -0.360; O -1.109 -2.586 -2.868; H -1.531 -3.012 -2.089; H -0.368 -3.196 -3.091; O 0.859 -4.528 -3.235; H 1.753 -4.198 -3.411; H 0.863 -4.768 -2.281; O 1.876 -0.527 5.937; H 1.877 -1.154 6.678; H 2.807 -0.273 5.832; O -4.022 2.833 -3.794; H -4.617 2.325 -4.368; H -4.586 3.527 -3.415; O -3.535 0.738 2.975; H -3.032 -0.075 3.198; H -3.852 0.580 2.058; O -1.947 -1.541 3.365; H -0.985 -1.573 3.595; H -2.327 -2.373 3.685; O 0.602 -4.872 -0.460; H 0.914 -5.614 0.083; H 1.131 -4.098 -0.177; O 0.757 -1.478 3.656; H 1.198 -1.180 4.493; H 1.236 -2.268 3.361; O -2.748 1.320 -1.886; H -3.241 1.849 -2.556; H -3.402 0.944 -1.252; O -1.385 2.264 2.492; H -1.320 3.041 3.067; H -2.225 1.784 2.737"}, {"species": "[CuI(H₂O)₃]", "spin": "singlet", "coordination_number": 4, "shape": "distorted tetrahedral", "bonds_to_the_centre": [{"donor": "I", "B3LYP-D4_lengths_Å": [2.528], "ωB97M-V_bond_orders": [0.37]}, {"donor": "H₂O", "B3LYP-D4_lengths_Å": [2.218, 2.221, 2.229], "ωB97M-V_bond_orders": [0.08, 0.08, 0.08]}], "ωB97M-V_charges_e": {"Cu": 0.62, "I": -0.77, "H₂O, on average": 0.05}, "most_positive_proton": {"on": "O", "ωB97M-V_charge_e": 0.425, "B3LYP-D4_bond_length_Å": 0.97}, "ωB97M-V_levels_eV": {"highest filled": -8.079, "lowest empty": 0.544}, "ωB97M-V_dipole_D": 11.09, "ωB97M-V_SMD_solvation_energy_kJ_per_mol": -114.0, "B3LYP-D4_zero_point_energy_kJ_per_mol": 186.1, "symmetry_number": 3, "searched": {"relaxations by the learned potential": 132, "constitutions ranked by DFT": 4, "forms that DFT began to relax": 6}, "other_forms": [{"form": "[CuI(H₂O)₂]", "spin": "singlet", "shape": "trigonal planar", "donors": {"I": 1, "H₂O": 2}, "free_energy_above_it_with_no_outer_waters_kJ_per_mol": {"ωB97M-V": -7.5, "PBE0-D3(BJ)": -8.8, "r²SCAN-D4": -5.1, "LC-ωPBE-D3(BJ)": -9.8}}, {"form": "[CuI(H₂O)]", "spin": "singlet", "shape": "linear", "donors": {"I": 1, "H₂O": 1}, "free_energy_above_it_with_no_outer_waters_kJ_per_mol": {"ωB97M-V": -9.9, "PBE0-D3(BJ)": -12.6, "r²SCAN-D4": -4.9, "LC-ωPBE-D3(BJ)": -14.0}}], "B3LYP-D4_harmonic_wavenumbers_cm⁻¹": "76i 33i 39 45 68 68 71 91 171 189 193 258 334 344 350 408 421 431 1571 1576 1577 3761 3762 3762 3837 3837 3838", "B3LYP-D4_atoms_Å": "Cu 0.000 0.000 0.000; I 1.363 -1.847 1.059; O -1.723 -0.320 -1.360; O -1.114 1.578 1.096; O 0.874 1.516 -1.382; H 1.831 1.396 -1.490; H -1.882 -1.262 -1.534; H -2.069 1.501 0.941; H -1.536 0.060 -2.234; H -1.018 1.505 2.059; H 0.781 2.410 -1.016", "forms_compared_with_outer_waters": {"about": "Each is from its own search, and as DFT left it. Their free energies are by ωB97M-V and the learned potential's vibrations, and are unsure by about 10 kJ/mol. ", "forms": [{"form": "[CuI(H₂O)₃]", "spin": "singlet", "shape": "tetrahedral", "donors": {"I": 1, "H₂O": 3}, "free_energy_kJ_per_mol": 0}, {"form": "[CuI(H₂O)₂]", "spin": "singlet", "shape": "trigonal planar", "donors": {"I": 1, "H₂O": 2}, "free_energy_kJ_per_mol": 7}]}, "its_clusters_with_outer_waters": [{"hydrogen_bonds_given_to_the_outer_waters": 6, "hydrogen_bonds_taken_from_them": 6, "ωB97M-V_charge_on_them_e": 0.1, "B3LYP-D4_bonds_to_the_centre_Å": {"I": [2.574], "H₂O": [2.167, 2.207, 2.228]}, "ωB97M-V_chemical_potential_less_that_with_no_outer_waters_kJ_per_mol": 1.9}], "the_first_cluster's_B3LYP-D4_atoms_Å": "Cu 0.000 0.000 0.000; I 1.542 -2.003 0.487; O -1.868 -0.251 -1.149; O -0.940 1.260 1.492; O 0.974 1.492 -1.336; H 1.648 0.982 -1.838; H -1.773 -1.032 -1.753; H -1.865 0.923 1.545; H -1.858 0.547 -1.730; H -0.510 1.112 2.378; H 1.453 2.157 -0.787; O -3.386 0.089 1.093; H -2.995 -0.096 0.204; H -4.141 0.672 0.924; O -1.395 -2.350 -2.789; H -0.720 -1.938 -3.393; H -2.127 -2.610 -3.367; O -1.372 2.033 -2.585; H -0.473 1.959 -2.180; H -1.763 2.852 -2.195; O 0.446 -1.122 -4.359; H 1.195 -0.845 -3.790; H 0.004 -0.287 -4.644; O -2.277 4.289 -1.293; H -1.740 4.183 -0.470; H -3.199 4.223 -1.001; O 0.269 -1.873 3.890; H 0.636 -2.066 3.004; H 0.877 -2.311 4.506; O 2.536 -0.375 -2.616; H 2.555 -1.003 -1.869; H 3.456 -0.301 -2.916; O 2.728 1.189 2.114; H 2.554 0.399 1.570; H 2.500 1.948 1.529; O -0.658 3.860 0.900; H -0.882 4.392 1.678; H -0.834 2.914 1.162; O 0.481 0.904 3.743; H 1.331 1.031 3.259; H 0.426 -0.068 3.890; O -0.963 1.140 -5.113; H -1.149 1.571 -4.241; H -0.450 1.792 -5.614; O 1.971 3.292 0.453; H 2.530 4.050 0.225; H 1.074 3.656 0.662"}], "run_times": ["a search by a learned potential (OrbMol-v2, with a cheap continuum), with single points and forces by B3LYP-D4 in C-PCM water in PySCF, 2 runs (11 to 17 atoms): 82 to 197 s each on 8 vCPUs (AMD EPYC).", "relaxation of the likeliest forms by B3LYP-D4 in C-PCM water, in PySCF (17 atoms): 890 s on 8 vCPUs (AMD EPYC).", "a search by a learned potential (OrbMol-v2, with a cheap continuum), with single points by B3LYP-D4 in C-PCM water in PySCF (3 atoms): 18 s on 8 vCPUs (AMD EPYC).", "relaxation of the likeliest forms by B3LYP-D4 in C-PCM water, in PySCF, 2 runs (3 to 11 atoms): 17 to 188 s each on 4 vCPUs (AMD EPYC).", "vibrations by B3LYP-D4 in C-PCM water, in PySCF, 5 runs (2 to 11 atoms): 5 to 294 s each on 4 vCPUs (AMD EPYC, Intel Xeon).", "def2-TZVPD single points in PySCF, in four functionals in SMD water, and in ωB97M-V also in C-PCM and a vacuum, 9 runs (2 to 17 atoms): 5 to 613 s each on 4 vCPUs (AMD EPYC, Intel Xeon).", "vibrations by B3LYP-D4 in C-PCM water, in PySCF, 3 runs (11 to 17 atoms): 123 to 353 s each on 16 vCPUs (AMD EPYC, Intel Xeon).", "a search of outer waters by a learned potential (OrbMol-v2, with a cheap continuum), 4 runs (44 to 53 atoms): 435 to 1,139 s each on 32 vCPUs (AMD EPYC, Intel Xeon).", "relaxation with outer waters by B3LYP-D4 in C-PCM water, in PySCF, 4 runs (44 to 53 atoms): 508 to 1,459 s each on 16 vCPUs (AMD EPYC, Intel Xeon).", "def2-TZVPD single points in PySCF, in three functionals in SMD water, 4 runs (44 to 53 atoms): 603 to 2,825 s each on 16 vCPUs (AMD EPYC, Intel Xeon).", "vibrations with outer waters by B3LYP-D4 in C-PCM water, in PySCF, 5 runs (47 to 50 atoms): 1,149 to 1,767 s each on 32 vCPUs (AMD EPYC).", "relaxation by B3LYP-D4 in C-PCM water, in PySCF (2 atoms): 17 s on 4 vCPUs (AMD EPYC)."]}